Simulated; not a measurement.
{"formula": "LiTbSe2", "space_group": "R-3m", "property": "point defect", "of": {"defect": "Mn on Li's site"}, "method": {"name": "DD-RSH-CAM supercell at one k-point, with the atoms held where r²SCAN left them after a search in PBEsol, and corrected for its size", "program": "VASP 6.6.1, with our DFT code for the band gap and the permittivities, and pydefect 0.10.1 for the correction", "known_error": "Only four levels of V to Ni in semiconductors were checked, which were 0.5 eV from measured ones on average and up to 1.2."}, "notes": ["Charges from +4 to −2 were calculated, in a supercell of 48 atoms whose images lie 10.7 Å apart. There, at one mean-value k-point, away from Γ, VASP relaxed 45 defect structures with PBEsol, and then, with r²SCAN, the best at each charge that the defect held. A relaxation stops, often at its first step in the second functional, once it is predicted to gain under 4 meV more in the first or 8 meV in the second, and that gain is counted. One that runs out of steps may have up to 50 meV left. The size correction (after Kumagai and Oba) uses a static permittivity of 17 to 21 by axis.", "Where Mn has a partly filled d or f shell, its levels are less sure, since its structures and spins come from semilocal functionals, and a hybrid too can misplace such a shell.", "Only the nearest neighbours are listed, so longer bonds may be left out.", "The remaining notes are on the crystal's structure and ground state.", "Tb is calculated as trivalent, with its 4f electrons held in the core, so their moment and levels are left out. Its PAW file is pslibrary's, regenerated with an added f projector that was set by agreement with VASP.", "The gap in r²SCAN is typically 20 to 30% too narrow, by our tests."], "caution": "Some of these results are doubtful; see the notes after them.", "structure": {"cell": {"a": 4.074, "c": 19.484}, "sites": [["Li", "3a", 0, 0, 0], ["Tb", "3b", 0, 0, 0.5], ["Se", "6c", 0, 0, 0.2507]], "relaxed_in": "r²SCAN", "starting_structure": "a calculated one from the Materials Project"}, "values": {"host_band_gap_eV": 2.66, "stable_charges": [1, 0], "further_charges_may_be_stable": true, "transition_levels": [{"charges": "+1/0", "above_valence_band_eV": null, "below_conduction_band_eV": null}]}, "ground_state": {"method": "r²SCAN", "program": "our DFT code", "energy_above_hull_meV_per_atom": 0, "magnetic_order_without_4f_moments": "none"}, "notes_on_the_results": {"notes": ["VASP then ran DD-RSH-CAM on four of the defect's structures and on the perfect cell, with the atoms held. Those are the states that were stable in r²SCAN or might become so, with any other spin that lay lowest in PBEsol but that neither of the two could hold, and the hybrid hasn't tested any other charge. The valence-band top is the perfect cell's highest level, moved by r²SCAN's step from its k-point to the true top, and the gap of 2.7 eV is DD-RSH-CAM's by our DFT code. The 4f electrons of Tb are held in the core, so any band edge, level or trapping that they would bring is left out. DD-RSH-CAM's share of exact exchange falls from 100% at short range to 16% at long range, which is the inverse of the crystal's electronic permittivity, and is half way between at 0.4 Å.", "As the Fermi level rises through the gap, the defect's charge goes from +1 to 0. (+1/0) isn't settled: at a charge of 0, a further electron may well be held like the one before it, but this method can't show by how much. It isn't known whether the defect can turn negative.", "Counting from the valence-band top, the study from r²SCAN's energies, in HSE06's gap of 2.3 eV, has (+1/0) not settled.", "At a charge of +1, with five unpaired electrons and 98% of the atoms' spin on one Mn, it has 6 Se at 2.80 Å, where Li had 6 Se at 2.85 Å.", "In DD-RSH-CAM some of the charge is in a band at a charge of +2, 0 and −2, so those are left out.", "These further numbers aren't settled. A state at a charge of 0 isn't counted, since some of the charge is in a band. If it is counted, then by DD-RSH-CAM's own states, at +2, +1, 0 and −2, (+1/0) lies 0.00 eV inside the conduction band. The energy of so spread an electron depends on the cell. At its one k-point, the perfect crystal's lowest empty level lies 0.39 eV above the conduction-band bottom, and the electron gains up to 0.28 eV by exchange with itself.", "The remaining notes are on the crystal's structure and ground state.", "Learned potentials relaxed some other structures of this formula and put them higher, and DFT didn't calculate them, so one may still be lower."]}, "run_times": {"this_property": ["Our DFT code, r²SCAN DFPT permittivity and Born charges with their ground state (4 atoms, 108 k-points, 864-point k-mesh for the field's response in a reduced basis, 1,176-point k-mesh for the sum of the electric susceptibility): 3.5 min on 4 vCPUs (AMD EPYC).", "Our DFT code, RPA@r²SCAN dielectric matrix at one q-point with its ground state (4 atoms, 4 k-points, 838 empty bands, 150 eV screening cutoff): 10 s on 4 vCPUs (Intel Xeon).", "Our DFT code, DD-RSH-CAM single point (4 atoms, 108 k-points): 12 s on 16 vCPUs (Intel Xeon).", "Our DFT code, DD-RSH-CAM's screened stand-in single point with band energies (4 atoms, 108 k-points, bands at 1 k-point): 15 s on 16 vCPUs (Intel Xeon).", "Our DFT code, r²SCAN single point (4 atoms, 108 k-points): 7 s on 4 vCPUs (AMD EPYC).", "Our DFT code, HSE06 single point with band energies (4 atoms, 108 k-points, bands at 1 k-point): 25 s on 16 vCPUs (AMD EPYC).", "Our DFT code, r²SCAN single point with band energies (4 atoms, 196 k-points, bands at 4 k-points): 8 s on 4 vCPUs (AMD EPYC).", "Our DFT code, r²SCAN DFPT Γ-point phonons, permittivity and Born charges with their ground state (4 atoms, 108 k-points, 864-point k-mesh for the field's response in a reduced basis, 1,176-point k-mesh for the sum of the electric susceptibility): 3.1 min on 4 vCPUs (Intel Xeon 6975P-C).", "Our DFT code, r²SCAN DFPT Γ-point phonons with their ground state (4 atoms, 392 k-points): 1.7 min on 4 vCPUs (Intel Xeon 6975P-C).", "pydefect, finite-size charge corrections, 47 runs: 1 to 4 s each on 4 vCPUs, summing to 1.7 min.", "Its runs, timed or not, include those on the perfect crystal, and the semilocal search for the defect's structures."]}}